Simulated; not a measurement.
{"formula": "Cd(OH)2", "space_group": "P-3m1", "property": "electric field gradients and quadrupole couplings", "method": {"name": "r²SCAN+rVV10", "program": "dft", "known_error": "In our tests on 74 crystals, 83 quadrupole couplings of various elements lay typically 10% from the measured ones, and within 25% four times in five, though small ones can be far off."}, "notes": ["The gradients are for atoms at rest. Vzz is the tensor's principal value of largest size. A coupling is the size of eQVzz/h, for the isotope's tabulated quadrupole moment Q (Stone, IAEA, INDC(NDS)-0833, 2021).", "Our tests had no ²H. Where water or a CH₃, NH₃ or NH₄ group turns, a measured coupling is an average, and can be far smaller.", "The remaining notes are on the crystal's structure and ground state.", "The gap of an oxide of Zn, Cd, In or tetravalent Sn in r²SCAN+rVV10 is often half the real one."], "values": {"sites": {"Cd": {"Vzz_1e21_V_per_m2": 5.21, "asymmetry": 0.0}, "O": {"Vzz_1e21_V_per_m2": 11.2, "asymmetry": 0.0, "Vzz_axis": "along c (towards a neighbouring H)", "isotope": "17O", "quadrupole_coupling_size_MHz": 6.96, "highest_NQR_line_MHz": 2.09}, "H": {"Vzz_1e21_V_per_m2": 4.32, "asymmetry": 0.0, "isotope": "2H", "quadrupole_coupling_size_MHz": 0.299, "highest_NQR_line_MHz": 0.224}}}, "structure": {"cell": {"a": 3.502, "c": 4.568}, "sites": [["Cd", "1a", 0, 0, 0], ["O", "2d", "1/3", "2/3", 0.2418], ["H", "2d", "1/3", "2/3", 0.4532]], "relaxed_in": "r²SCAN+rVV10", "starting_structure": "a calculated one from the Materials Project"}, "ground_state": {"method": "r²SCAN+rVV10", "program": "dft", "energy_above_hull_meV_per_atom": 0, "magnetic_order": "none"}, "notes_on_the_results": {"notes": ["By Löwdin's projections, O's p orbital along the axis of Vzz holds 1.53 electrons, and the two across it 1.86 each on average. These counts move charge from anions to cations, so they compare only between sites with like neighbours, and to about 0.03 electron. In our tests such counts followed large changes of a gradient, but not always those of about 10%."]}, "run_times": {"this_property": ["r²SCAN+rVV10 single point with electric field gradients (5 atoms, 864 k-points): 5 s on 4 vCPUs (AMD EPYC).", "r²SCAN+rVV10 single point (5 atoms, 864 k-points): 9 s on 4 vCPUs (Intel Xeon).", "Together these used 56 vCPU-seconds."]}}